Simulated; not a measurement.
{"formula": "Y3GaSi", "space_group": "Cmmm", "property": "orbital make-up of the electronic states", "method": {"name": "r²SCAN, with Löwdin's projections of the states", "program": "our DFT code", "known_error": "In our tests on 61 crystals, our DFT code and VASP agreed within 0.05 eV on a centre and 1 point on a share nine times in ten, but another choice of orbitals often changes a share by 10 to 60% of itself, and typically moves a centre by 0.1 eV, or by 0.3 for an early metal's d and 0.7 for a metal's p."}, "notes": ["Our DFT code projects the states on free atoms' orbitals, made orthogonal by Löwdin's method, and our own script averages over energy, so counts and shares are approximate.", "A shell's centre is the mean energy of the middle 80% of its filled states, over all its element's atoms, and its marks are the means around their 10% and 90% points. Its count includes its share of the bonds, so a formally empty shell has one too.", "Energies are from the Fermi level, and states are counted down to −17 eV. A shell may have gaps between its marks, so its centre is a mean and needn't be a level. Weight in a distant band can pull a mark far out, and the centre too.", "Densities of states are of both spins, and are converged to about 5%, except beside narrow peaks and in dips. Those at the Fermi level are averaged over about 0.1 eV, so beside a steep edge they take in its tail.", "The rest of the states lies in shells that aren't named, such as most elements' outer s, or in no orbital, as between the atoms. Most metals' empty p shells aren't projected on, so their neighbours' counts and shares take in part of that weight.", "The d shell of Y is wide enough to take in part of the neighbours' states, so its weight in the filled states and at the Fermi level can be too high."], "structure": {"cell": {"a": 10.629, "b": 10.754, "c": 4.304}, "sites": [["Y", "4e", 0.25, 0.25, 0], ["Y", "4h", 0.1801, 0, 0.5], ["Y", "4j", 0, 0.3276, 0.5], ["Ga", "4i", 0, 0.1197, 0], ["Si", "4g", 0.3853, 0, 0]], "relaxed_in": "r²SCAN", "starting_structure": "a calculated one, made by putting other elements into a structure from the Materials Project or the Crystallography Open Database and relaxing it with the learned potential PET-OMat"}, "values": {"filled_shells": {"Y 4d": {"electrons_per_atom": 2.0, "centre_eV": -1.65, "lower_mark_eV": -5.4, "upper_mark_eV": -0.3}, "Ga 4s": {"electrons_per_atom": 1.1, "centre_eV": -6.32, "lower_mark_eV": -7.7, "upper_mark_eV": -4.0}, "Ga 4p": {"electrons_per_atom": 2.5, "centre_eV": -1.71, "lower_mark_eV": -4.6, "upper_mark_eV": -0.5}, "Si 3p": {"electrons_per_atom": 3.1, "centre_eV": -2.57, "lower_mark_eV": -4.8, "upper_mark_eV": -1.1}}, "states_at_the_fermi_level_per_eV_per_atom": 0.38, "mean_states_per_eV_per_atom_in_ranges_from_the_fermi_level": {"−1.5 to 0 eV": 0.77, "−0.3 to 0 eV": 0.47, "0 to 0.3 eV": 0.97, "0 to 1.5 eV": 0.76}, "shares_at_the_fermi_level_percent": {"Y 4d": 73, "Ga 4p": 15, "Si 3p": 5, "the rest": 7}, "states_at_the_fermi_level_per_eV_per_atom_of_its_element": {"Y 4d": 0.47, "Ga 4s": 0.006, "Ga 4p": 0.29, "Si 3p": 0.087}}, "ground_state": {"method": "r²SCAN", "program": "our DFT code", "energy_above_hull_meV_per_atom": 31, "magnetic_order": "none"}, "notes_on_the_results": {"notes": ["Within 1.5 eV of the Fermi level the density of states, per eV and atom and averaged over about 0.1 eV, is highest (1.38) at +0.30 eV. It stays above half of that from +0.08 to +0.88 eV. Within 1.5 eV of the Fermi level it is lowest (0.29) at the upper end of that range."]}, "run_times": {"this_property": ["Our DFT code, r²SCAN single point with density of states (10 atoms, 200 k-points, 1,215-point k-mesh for the density of states): 23 s on 16 vCPUs (AMD EPYC)."]}}